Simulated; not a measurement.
{"formula": "FeGa2S4", "space_group": "P-3m1", "property": "effective masses", "method": {"name": "r²SCAN+rVV10 without spin–orbit coupling or phonons, as the bare bands' conductivity masses, averaged over each edge's carriers at 300 K", "program": "The DFT code and BoltzTraP2 26.3.1"}, "notes": ["A carrier's mass is the harmonic mean over directions.", "The distance to the next band is the least at one k-point, among the states within 0.1 eV of the edge.", "The masses are averaged over magnetic domains.", "The moments are held in their order, which a real crystal may have lost at 300 K. Another order, even of nearly the same energy, can halve or double a heavy mass.", "The magnetic cell is 4 times as large as the crystal's primitive cell. That folds the bands, so the next band can be the same one, brought from another wavevector.", "The remaining notes are on the crystal's structure and ground state.", "A real form can lie above another if it is made at high pressure or temperature. DFT can also misrank two forms, as r²SCAN puts rutile above anatase, and hcp Co above bcc.", "Without a U, the gap in r²SCAN+rVV10 of a compound with moments on an open d shell can be several times too narrow.", "r²SCAN+rVV10 can choose the wrong magnetic order, or give one to a crystal that really has none."], "caution": "Some of these results are doubtful; see the notes after them.", "structure": {"cell": {"a": 3.638, "c": 12.182}, "sites": [["Fe", "1a", 0, 0, 0], ["Ga", "2d", "1/3", "2/3", 0.2864], ["S", "2d", "1/3", "2/3", 0.1059], ["S", "2d", "1/3", "2/3", 0.6305]], "relaxed_in": "r²SCAN+rVV10", "starting_structure": "a measured one from the Crystallography Open Database"}, "values": {"electron_mass_mₑ": 8.1, "electron_masses_by_direction_mₑ": {"in the ab plane": 8.7, "along c": 7.0}, "electron_density_of_states_mass_mₑ": 7.6, "effective_density_of_conduction_states_at_300_K_per_cm3": 5.3e+20, "distance_to_the_next_conduction_band_of_its_spin_eV": 0.0, "hole_mass_mₑ": 6.2, "hole_masses_by_direction_mₑ": {"in the ab plane": 5.3, "along c": 9.4}, "hole_density_of_states_mass_mₑ": 9.3, "effective_density_of_valence_states_at_300_K_per_cm3": 7.1e+20, "distance_to_the_next_valence_band_of_its_spin_eV": 0.0}, "ground_state": {"method": "r²SCAN+rVV10", "program": "dft", "energy_above_hull_meV_per_atom": 27, "magnetic_order": "antiferromagnetic"}, "notes_on_the_results": {"notes": ["Two bands of one spin meet at the conduction bottom.", "The gap of these bands, 0.65 eV, is well under HSE06's, 1.86, but HSE06 can overstate the gaps of such compounds, so either may be the nearer.", "The remaining notes are on the crystal's structure and ground state.", "The crystal lies 27 meV per atom above another structure of this formula, one from our own calculations in space group P-42m.", "In its magnetic order, a distortion shifts atoms by up to 0.07 Å, which is averaged out in the structure that is given."], "on_the_method": {"known_error": "We have no test on magnets or on bands as narrow as its electrons' and holes', whose masses depend strongly on the functional, and whose real carriers often hop as small polarons."}}, "run_times": {"this_property": ["r²SCAN+rVV10 single point with band energies, 6 runs (28 atoms, 144 k-points, spin-polarised): from 71 s (bands at 1 k-point) to 15 min (bands at 320 k-points) on 16 vCPUs, summing to 35 min.", "BoltzTraP2, band interpolation and Boltzmann transport (28 atoms, 20 bands, 289 irreducible k-points): 6 s on 4 vCPUs (AMD EPYC).", "Together these used 9.4 vCPU-hours."]}}